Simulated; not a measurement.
{"formula": "Pd15PtIn4", "space_group": "P4/mmm", "property": "optical response and colour of a metal", "method": {"name": "r²SCAN", "program": "dft", "known_error": "In our tests on 21 metals, its reflectance near 633 nm missed the measured one by 4 percentage points in the median, but by 19 to 28 in copper, TiN and AuAl₂, and in an earlier test by 38 in VN."}, "notes": ["The spectrum is that of independent particles, without local fields or spin–orbit coupling. The free electrons' damping isn't calculated, but taken as 0.1 eV. The transitions between bands are smeared by 0.1 eV, and their lifetimes, which would smooth peaks and dips, are left out.", "A reflectance is a flat surface's at normal incidence, and the colour is that of its mirror reflection in daylight. They and ε are means over polarisations. The film is free-standing and has that mean ε, and the sunlight is AM1.5G. The sphere is far smaller than the wavelength, and a value for a range is a mean over photon energy.", "The lowest plasmon is taken as the first energy at which ε₁ rises through zero with an ε₂ under 2, or under 5 if that zero is sharp."], "values": {"unscreened_plasma_energy_of_free_electrons_eV": 3.79, "least_unscreened_plasma_energy_over_polarisations_eV": 3.11, "polarisation_of_plasmon_and_onset": "across c", "lowest_plasmon_eV": null, "interband_onset_eV": null, "reflectance_percent": {"450 nm": 61, "550 nm": 64, "633 nm": 61, "650 nm": 61}, "permittivity_at_633_nm": {"ε1": -5.8, "ε2": 21}, "interband_ε2": {"0.5 eV": 87, "0.75 eV": 67, "1 eV": 51, "1.25 eV": 32, "1.5 eV": 25, "2 eV": 22, "3 eV": 10, "5 eV": 5.9}, "plasmonic_quality_−ε1/ε2_at_633_nm": 0.27, "colour_CIELAB": {"L*": 84, "a*": -3, "b*": 2, "C*": 4}, "sunlight_absorbed_by_an_opaque_piece_percent": 33, "daylight_through_a_10_nm_film_percent": 21, "width_of_hyperbolic_range_eV": 0.0, "absorption_of_a_small_sphere_in_water_um2_per_um3": {"400 to 700 nm": 17, "700 to 1350 nm": 4.3}, "mean_interband_ε2_from_800_to_2500_nm": 50}, "structure": {"cell": {"a": 3.976, "c": 19.949}, "sites": [["Pd", "1a", 0, 0, 0], ["Pd", "2e", 0, 0.5, 0.5], ["Pd", "2g", 0, 0, 0.1961], ["Pd", "2g", 0, 0, 0.3983], ["Pd", "4i", 0, 0.5, 0.0971], ["Pd", "4i", 0, 0.5, 0.2974], ["Pt", "1c", 0.5, 0.5, 0], ["In", "2h", 0.5, 0.5, 0.1974], ["In", "2h", 0.5, 0.5, 0.3992]], "relaxed_in": "r²SCAN", "starting_structure": "a calculated one from the Alexandria database"}, "ground_state": {"method": "r²SCAN", "program": "dft", "energy_above_hull_meV_per_atom": 25, "magnetic_order": "none"}, "notes_on_the_results": {"notes": ["The free electrons' plasma energy is 3.79 eV (4.1 across c and 3.1 along c). The plasmon is given for light polarised across c, where the crystal conducts best. That polarisation's ε₁ first rises through zero at 6.61 eV, but with an ε₂ of 3.5 that is too damped to count as a plasmon. With such a loss a zero counts only if its width is under a fifth of its energy, and this one's width is more than that energy. That polarisation has no plasmon up to 24 eV.", "For light polarised across c, the ε₂ of the transitions between bands is already over 1 at 0.3 eV, the lowest energy that is looked at, so no onset is given.", "At 633 nm, depending on the polarisation, it reflects 62% across c and 59% along c, a contrast of 3 points.", "The absorption of a small sphere of it in water has no strong, clear peak between 0.5 and 5 eV, but rises to 83 μm² per μm³ by 5 eV. The sphere's plasmon needs ε₁ near −3.5 and a small ε₂.", "From 6.76 eV to 7.00 eV, ε₁ is negative for one polarisation and positive for another, and that is the widest of several such stretches. But to count as hyperbolic it has to be larger in size than ε₂ in both, and no such range is 0.05 eV wide. Within that stretch it comes nearest at 6.88 eV, where ε is −0.03 + 3.5i across c and 0.08 + 3.4i along c."]}, "run_times": {"this_property": ["r²SCAN single point with independent-particle optics (20 atoms, 256 k-points, 128-point k-mesh for the optics, 347 bands, k·p interpolation between the k-points): 2.0 min on 16 vCPUs (AMD EPYC)."]}}